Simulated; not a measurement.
{"material": "Os on InAlAs₂(001)", "family": "semiconductors under one contact", "design": {"semiconductor": "InAlAs2", "face": "(001)", "contact": "Os"}, "name": "Os on InAlAs₂(001)", "semiconductor": "InAlAs2", "semiconductor_face": "(001)", "contact": "Os", "contact_structure": "hcp", "contact_space_group": "P6_3/mmc", "spin": "none, so any magnetic order is left out", "terminating_element": null, "segregated_element": null, "method": "Periodic cells of alternating semiconductor and contact, each with two interfaces and its own orientation of the contact, which takes the strain. The learned potential PET-MAD chose each cell's endings and arrangement. Our DFT code then relaxed all but the semiconductor's middle in r²SCAN (PAW, 480 eV). A barrier joins r²SCAN's Fermi level to the bulk's HSE06 band edges through the electrostatic potential in that middle, with spin–orbit coupling in the valence edge. It and the interface energy are means of the cell's two interfaces. The interface energy is against the bulk semiconductor and the strained contact, whose strain energy is the learned potential's, at the chemical potentials given, which are in the middle of any range that is left free, and against the pure element for any added atoms. That with no reservoir has each cell at the potentials that favour it least, of those that the two crystals allow with the difference between the two mixed elements held as given. A relaxation has settled once its forces are under 0.12 eV/Å and the next step promises under 0.03 eV, or once they are under 0.35 eV/Å and two steps have gained under 0.03 eV.", "check_against_measurements": {"summary": "The calculated electron barriers were compared with 84 published values, for cleanly laid metals and a few silicides on 16 semiconductors, and their difference between two semiconductors under one contact was 0.42 eV off (root mean square), or 0.38 eV without two partly finished cases. Diamond, SiC, GaN and ZnO were then set aside, as their barriers had been 0.6 to 1.2 eV off in separate checks of changing the contact, and on the other eleven it was 0.30 eV off, against 0.58 eV for predicting none, with barriers that were 0.16 eV too low on average, and nearly 0.4 eV on ZnS, ZnTe and CdTe. The difference between two contacts on one III–V crystal was worse than predicting none, and so was that between two nitrides or other such compounds on Si or Ge. On Ge, counting a later comparison, six of the seven contacts that were calculated under 0.35 eV measure 0.49 to 0.60. The ordered alloys, InAs, GaSb, AlSb, AlP, BP, BAs, BeTe, CdSe, the polar faces of CdS, compound contacts on any of these but Si and Ge, hole barriers, interface energies and the effect of changing the face are unchecked.", "properties": {"electron barrier": {"bar": "missed, with an error in a change of 0.42 eV, against a bar of 0.40 and 1.50 for predicting no change, once two partly finished cases are counted", "least_change_taken_as_resolved": "0.45 eV"}}, "failed": {"a barrier's change between two contacts on one III–V crystal": "an error in a change of 0.22 eV, against a bar of 0.40 and 0.17 for predicting no change", "a barrier's change between two nitrides or other such compounds on Si or Ge": "an error in a change of 0.36 eV, against a bar of 0.40 and 0.26 for predicting no change"}}, "notes": ["arsenic's chemical potential is against its layers as r²SCAN relaxed them, which lie much further apart than in grey arsenic", "every interface is clean and at 0 K; the search lets the outer 3 to 4 Å of each crystal mix, which for a reactive metal can take up most or all of the contact, as that may be only 11 Å thick", "the search is short and can miss the lowest arrangement, and the barriers have no image lowering or band bending", "the k-mesh is shifted to leave out the zone's centre, so states at a band's very edge aren't sampled; a negative barrier means that the Fermi level lies in the band, and its size is rough", "VASP supplied the band edges' small steps from the k-mesh to the true extrema, and the spin–orbit shift", "the two mixed elements' chemical potentials differ as the energies of formation of InAs and AlAs do, or as nearly as the contact allows", "InAlAs₂ is an ordered crystal, which stands for the alloy with equal parts"], "caution": "Some of these results are doubtful; see the notes after them.", "electron_barrier_eV": 0.61, "hole_barrier_eV": 0.75, "hse06_band_gap_eV": 1.36, "interface_energy_J_per_m2": 1.92, "interface_energy_with_no_reservoir_J_per_m2": 2.0, "values_are": "means over the cells", "cells_without_a_result": 0, "barrier_standard_error_eV": 0.11, "barrier_standard_error_is": "from the difference between a cell's two interfaces", "chemical_potentials_against_the_elements_eV": {"In": -0.37, "Al": -0.85, "As": -0.37, "Os": 0.0}, "cells": [{"contact_face": "(10-10)", "contact_strains_percent": [1.2, -3.8], "area_angstrom2": 69.1, "formula": "Al17As35In16Os72", "electron_barrier_eV": 0.65, "hole_barrier_eV": 0.71, "interface_energy_J_per_m2": 1.95, "rough_electron_barriers_at_the_semiconductors_upper_and_lower_faces_from_the_field_in_its_middle_eV": [0.43, 0.87], "k_mesh": [4, 4, 1], "largest_force_eV_per_angstrom": 0.048, "relaxation_settled": true, "thickest_mixed_layer_angstrom": 0.0, "contact_atoms": 72, "contact_atoms_over_3.6_angstrom_from_the_semiconductors": 48, "structure_from_the_learned_potential": {"lattice_angstrom": [[8.311, 0.0, 0.0], [0.0, 8.311, 0.0], [3.438, -4.092, 38.7]], "species": ["Os", "Os", "Os", "Os", "Os", "Os", "Os", "Os", "Os", "Os", "Os", "Os", "Os", "Os", "Os", "Os", "Os", "Os", "Os", "Os", "Os", "Os", "Os", "Os", "As", "As", "As", "As", "In", "In", "In", "In", "As", "As", "As", "As", "Al", "Al", "Al", "Al", "As", "As", "As", "As", "In", "In", "In", "In", "As", "As", "As", "As", "Al", "Al", "Al", "Al", "As", "As", "As", "As", "In", "In", "In", "In", "As", "As", "As", "As", "Al", "Al", "Al", "Al", "As", "As", "As", "As", "In", "In", "In", "In", "As", "As", "As", "As", "Al", "Al", "Al", "Al", "Al", "As", "As", "As", "Os", "Os", "Os", "Os", "Os", "Os", "Os", "Os", "Os", "Os", "Os", "Os", "Os", "Os", "Os", "Os", "Os", "Os", "Os", "Os", "Os", "Os", "Os", "Os", "Os", "Os", "Os", "Os", "Os", "Os", "Os", "Os", "Os", "Os", "Os", "Os", "Os", "Os", "Os", "Os", "Os", "Os", "Os", "Os", "Os", "Os", "Os", "Os"], "cartesian_positions_angstrom": [[1.404, 3.87, -16.251], [1.404, 8.026, -16.251], [6.944, 8.026, -16.247], [6.944, 3.87, -16.247], [4.173, 3.874, -16.208], [4.173, 8.03, -16.208], [0.019, 5.942, -15.442], [0.019, 1.787, -15.442], [5.566, 5.954, -15.434], [5.566, 1.798, -15.434], [2.779, 5.953, -15.435], [2.779, 1.798, -15.435], [0.019, 3.854, -13.908], [0.019, 8.01, -13.908], [2.754, 3.882, -13.873], [5.592, 3.883, -13.873], [2.754, 8.038, -13.873], [5.592, 8.038, -13.873], [4.174, 1.815, -13.12], [4.174, 5.971, -13.12], [6.941, 1.783, -12.988], [1.408, 1.784, -12.986], [1.408, 5.939, -12.986], [6.941, 5.939, -12.988], [4.167, 8.079, -11.697], [4.166, 3.924, -11.697], [0.018, 4.354, -11.53], [0.019, 0.199, -11.53], [6.294, 2.15, -10.328], [6.294, 6.305, -10.328], [2.022, 6.315, -10.319], [2.022, 2.159, -10.319], [4.161, 6.161, -8.684], [4.161, 2.007, -8.685], [8.311, 6.305, -8.536], [8.311, 2.15, -8.537], [0.002, 0.061, -7.216], [0.002, 4.217, -7.216], [4.159, 8.252, -7.303], [4.159, 4.096, -7.302], [6.216, 0.0, -5.908], [6.216, 4.156, -5.908], [2.101, 0.0, -5.909], [2.1, 4.156, -5.909], [6.233, 6.233, -4.298], [6.233, 2.078, -4.298], [2.078, 6.233, -4.298], [2.078, 2.078, -4.298], [0.0, 6.233, -2.695], [0.0, 2.078, -2.695], [4.156, 6.233, -2.695], [4.156, 2.078, -2.695], [0.0, 0.0, -1.348], [0.0, 4.156, -1.348], [4.156, 8.311, -1.348], [4.156, 4.156, -1.348], [6.233, 0.0, 0.0], [6.233, 4.156, 0.0], [2.078, 0.0, 0.0], [2.078, 4.156, 0.0], [6.233, 6.233, 1.603], [6.233, 2.078, 1.603], [2.078, 6.233, 1.603], [2.078, 2.078, 1.603], [0.0, 6.233, 3.206], [0.0, 2.078, 3.206], [4.156, 6.233, 3.206], [4.156, 2.078, 3.206], [0.0, 0.0, 4.554], [0.0, 4.156, 4.554], [4.156, 8.311, 4.554], [4.156, 4.156, 4.554], [6.233, -0.023, 5.97], [6.233, 4.148, 5.97], [2.077, 0.033, 5.866], [2.077, 4.146, 5.866], [2.072, 6.251, 7.389], [2.074, 2.096, 7.47], [6.227, 2.062, 7.569], [6.228, 6.215, 7.624], [0.055, 2.026, 9.118], [4.09, 2.026, 9.122], [3.987, 6.191, 9.183], [0.16, 6.192, 9.184], [0.252, 4.018, 10.622], [3.896, 4.022, 10.621], [0.273, 8.263, 10.625], [3.874, 8.257, 10.625], [2.066, 6.066, 11.237], [6.225, 5.255, 11.372], [6.224, 1.107, 11.385], [2.079, 1.856, 11.501], [2.073, 4.012, 12.612], [2.073, 8.028, 12.69], [7.609, 8.066, 12.939], [7.602, 3.921, 12.943], [4.846, 8.066, 12.942], [4.852, 3.921, 12.945], [3.442, 1.856, 13.697], [0.701, 1.856, 13.696], [3.451, 6.0, 13.72], [0.691, 6.001, 13.719], [6.227, 6.019, 13.758], [6.228, 1.862, 13.761], [3.449, 8.095, 15.286], [0.693, 8.094, 15.284], [3.45, 3.928, 15.295], [0.693, 3.928, 15.293], [6.227, 3.936, 15.332], [6.227, 8.093, 15.332], [2.07, 1.856, 16.056], [2.07, 6.012, 16.065], [4.83, 6.013, 16.087], [7.623, 6.013, 16.085], [7.617, 1.855, 16.092], [4.837, 1.855, 16.095], [7.623, 3.936, 17.672], [7.621, 8.089, 17.674], [4.831, 3.936, 17.673], [4.833, 8.089, 17.676], [2.069, 3.933, 17.68], [2.069, 8.092, 17.678], [6.228, 6.012, 18.476], [6.228, 1.858, 18.472], [3.45, 6.012, 18.477], [3.451, 1.856, 18.477], [0.688, 6.013, 18.482], [0.687, 1.857, 18.482], [6.23, 3.935, 20.066], [6.23, 8.091, 20.065], [3.454, 3.935, 20.068], [3.454, 8.09, 20.068], [0.682, 3.935, 20.073], [0.682, 8.091, 20.073], [4.841, 6.012, 20.861], [4.84, 1.857, 20.861], [2.07, 6.012, 20.866], [2.07, 1.857, 20.867], [7.61, 6.014, 20.879], [7.611, 1.858, 20.879]]}, "structure_relaxed_in_r2scan": {"lattice_angstrom": [[8.311, 0.0, 0.0], [0.0, 8.311, 0.0], [3.445, -4.099, 38.726]], "species": ["Os", "Os", "Os", "Os", "Os", "Os", "Os", "Os", "Os", "Os", "Os", "Os", "Os", "Os", "Os", "Os", "Os", "Os", "Os", "Os", "Os", "Os", "Os", "Os", "As", "As", "As", "As", "In", "In", "In", "In", "As", "As", "As", "As", "Al", "Al", "Al", "Al", "As", "As", "As", "As", "In", "In", "In", "In", "As", "As", "As", "As", "Al", "Al", "Al", "Al", "As", "As", "As", "As", "In", "In", "In", "In", "As", "As", "As", "As", "Al", "Al", "Al", "Al", "As", "As", "As", "As", "In", "In", "In", "In", "As", "As", "As", "As", "Al", "Al", "Al", "Al", "Al", "As", "As", "As", "Os", "Os", "Os", "Os", "Os", "Os", "Os", "Os", "Os", "Os", "Os", "Os", "Os", "Os", "Os", "Os", "Os", "Os", "Os", "Os", "Os", "Os", "Os", "Os", "Os", "Os", "Os", "Os", "Os", "Os", "Os", "Os", "Os", "Os", "Os", "Os", "Os", "Os", "Os", "Os", "Os", "Os", "Os", "Os", "Os", "Os", "Os", "Os"], "cartesian_positions_angstrom": [[1.4, 3.89, -16.256], [1.398, 8.046, -16.257], [6.937, 8.046, -16.256], [6.937, 3.889, -16.257], [4.168, 3.89, -16.221], [4.17, 8.045, -16.221], [0.012, 5.955, -15.457], [0.014, 1.8, -15.455], [5.561, 5.969, -15.425], [5.561, 1.813, -15.423], [2.774, 5.969, -15.422], [2.775, 1.813, -15.422], [0.011, 3.868, -13.922], [0.011, 8.022, -13.923], [2.746, 3.902, -13.869], [5.592, 3.902, -13.872], [2.747, 8.056, -13.868], [5.592, 8.056, -13.872], [4.172, 1.826, -13.128], [4.17, 5.982, -13.127], [6.943, 1.802, -12.978], [1.395, 1.802, -12.979], [1.394, 5.958, -12.975], [6.941, 5.958, -12.977], [4.168, 8.085, -11.719], [4.168, 3.929, -11.719], [0.01, 4.342, -11.559], [0.017, 0.185, -11.56], [6.298, 2.1, -10.341], [6.296, 6.26, -10.342], [2.026, 6.262, -10.339], [2.027, 2.108, -10.341], [4.162, 6.169, -8.692], [4.162, 2.013, -8.692], [8.316, 6.278, -8.55], [8.317, 2.123, -8.55], [0.003, 0.038, -7.222], [0.002, 4.194, -7.222], [4.159, 8.258, -7.297], [4.159, 4.103, -7.297], [6.217, -0.002, -5.899], [6.217, 4.154, -5.898], [2.099, -0.002, -5.899], [2.099, 4.154, -5.899], [6.233, 6.233, -4.298], [6.233, 2.078, -4.298], [2.078, 6.233, -4.298], [2.078, 2.078, -4.298], [0.0, 6.233, -2.695], [0.0, 2.078, -2.695], [4.156, 6.233, -2.695], [4.156, 2.078, -2.695], [0.0, 0.0, -1.348], [0.0, 4.156, -1.348], [4.156, 8.311, -1.348], [4.156, 4.156, -1.348], [6.233, 0.0, 0.0], [6.233, 4.156, 0.0], [2.078, 0.0, 0.0], [2.078, 4.156, 0.0], [6.233, 6.233, 1.603], [6.233, 2.078, 1.603], [2.078, 6.233, 1.603], [2.078, 2.078, 1.603], [0.0, 6.233, 3.206], [0.0, 2.078, 3.206], [4.156, 6.233, 3.206], [4.156, 2.078, 3.206], [0.0, 0.0, 4.554], [0.0, 4.156, 4.554], [4.156, 8.311, 4.554], [4.156, 4.156, 4.554], [6.233, -0.022, 5.956], [6.233, 4.146, 5.953], [2.078, 0.036, 5.868], [2.078, 4.157, 5.869], [2.075, 6.258, 7.406], [2.074, 2.102, 7.473], [6.228, 2.062, 7.568], [6.229, 6.212, 7.596], [0.057, 1.988, 9.124], [4.089, 1.996, 9.127], [4.022, 6.168, 9.173], [0.128, 6.159, 9.172], [0.252, 3.989, 10.644], [3.888, 3.999, 10.645], [0.272, 8.228, 10.645], [3.87, 8.234, 10.648], [2.065, 6.081, 11.239], [6.228, 5.294, 11.4], [6.226, 1.139, 11.402], [2.067, 1.892, 11.504], [2.074, 4.061, 12.602], [2.077, 8.056, 12.672], [7.599, 8.057, 12.948], [7.593, 3.921, 12.954], [4.859, 8.059, 12.951], [4.865, 3.917, 12.955], [3.415, 1.87, 13.714], [0.731, 1.871, 13.713], [3.438, 6.015, 13.738], [0.706, 6.017, 13.737], [6.231, 6.034, 13.774], [6.232, 1.884, 13.777], [3.454, 8.111, 15.286], [0.694, 8.112, 15.284], [3.454, 3.937, 15.303], [0.695, 3.939, 15.301], [6.23, 3.95, 15.355], [6.23, 8.109, 15.344], [2.073, 1.868, 16.065], [2.074, 6.026, 16.064], [4.82, 6.017, 16.097], [7.641, 6.016, 16.099], [7.624, 1.86, 16.103], [4.834, 1.86, 16.101], [7.625, 3.945, 17.685], [7.62, 8.102, 17.686], [4.834, 3.946, 17.685], [4.84, 8.101, 17.686], [2.072, 3.946, 17.681], [2.071, 8.102, 17.676], [6.232, 6.021, 18.495], [6.231, 1.868, 18.5], [3.455, 6.025, 18.502], [3.454, 1.867, 18.506], [0.687, 6.025, 18.502], [0.688, 1.868, 18.506], [6.231, 3.947, 20.083], [6.231, 8.102, 20.082], [3.456, 3.944, 20.083], [3.457, 8.098, 20.083], [0.687, 3.946, 20.09], [0.686, 8.1, 20.089], [4.839, 6.024, 20.882], [4.839, 1.868, 20.882], [2.074, 6.025, 20.882], [2.075, 1.868, 20.882], [7.615, 6.024, 20.903], [7.615, 1.869, 20.903]]}}, {"contact_face": "(0001)", "contact_strains_percent": [5.2, 1.2], "area_angstrom2": 103.6, "formula": "Al25As54In26Os120", "electron_barrier_eV": 0.56, "hole_barrier_eV": 0.8, "interface_energy_J_per_m2": 1.89, "k_mesh": [4, 2, 1], "largest_force_eV_per_angstrom": 0.054, "relaxation_settled": true, "thickest_mixed_layer_angstrom": 0.0, "contact_atoms": 120, "contact_atoms_over_3.6_angstrom_from_the_semiconductors": 90, "structure_from_the_learned_potential": {"lattice_angstrom": [[-8.311, 0.0, 0.0], [-4.156, -12.467, 0.0], [3.399, 0.113, 42.152]], "species": ["Os", "Os", "Os", "Os", "Os", "Os", "Os", "Os", "Os", "Os", "Os", "Os", "Os", "Os", "Os", "Os", "Os", "Os", "Os", "Os", "Os", "Os", "Os", "Os", "Os", "Os", "Os", "Os", "Os", "Os", "As", "As", "As", "As", "As", "As", "In", "In", "In", "In", "In", "In", "As", "As", "As", "As", "As", "As", "In", "In", "Al", "Al", "Al", "Al", "Al", "Al", "As", "As", "As", "As", "As", "As", "In", "In", "In", "In", "In", "In", "As", "As", "As", "As", "As", "As", "Al", "Al", "Al", "Al", "Al", "Al", "As", "As", "As", "As", "As", "As", "In", "In", "In", "In", "In", "In", "As", "As", "As", "As", "As", "As", "Al", "Al", "Al", "Al", "Al", "Al", "As", "As", "As", "As", "As", "As", "In", "In", "In", "In", "In", "In", "As", "As", "As", "As", "As", "Al", "Al", "As", "Al", "Al", "Al", "Al", "Al", "As", "As", "As", "As", "As", "As", "Os", "Os", "Os", "Os", "Os", "Os", "Os", "Os", "Os", "Os", "Os", "Os", "Os", "Os", "Os", "Os", "Os", "Os", "Os", "Os", "Os", "Os", "Os", "Os", "Os", "Os", "Os", "Os", "Os", "Os", "Os", "Os", "Os", "Os", "Os", "Os", "Os", "Os", "Os", "Os", "Os", "Os", "Os", "Os", "Os", "Os", "Os", "Os", "Os", "Os", "Os", "Os", "Os", "Os", "Os", "Os", "Os", "Os", "Os", "Os", "Os", "Os", "Os", "Os", "Os", "Os", "Os", "Os", "Os", "Os", "Os", "Os", "Os", "Os", "Os", "Os", "Os", "Os", "Os", "Os", "Os", "Os", "Os", "Os", "Os", "Os", "Os", "Os", "Os", "Os"], "cartesian_positions_angstrom": [[-6.379, -10.558, -16.017], [-3.599, -5.597, -16.033], [-4.992, -3.054, -15.995], [-3.608, -0.602, -15.977], [-9.138, -5.575, -16.026], [-0.848, -0.609, -15.957], [-2.208, -3.074, -15.968], [-3.607, -10.579, -15.994], [-9.139, -10.576, -15.99], [-7.761, -8.053, -15.978], [-10.533, -8.063, -15.989], [-6.381, -5.58, -15.986], [-6.382, -0.583, -15.944], [-7.778, -3.046, -15.95], [-4.998, -8.054, -15.975], [-4.938, -4.704, -13.971], [-4.997, -9.734, -13.944], [-7.747, -9.755, -13.905], [-3.642, -2.27, -13.887], [-6.419, -12.148, -13.896], [-6.342, -2.237, -13.89], [-7.802, -4.715, -13.915], [-9.178, -7.167, -13.911], [-3.584, -7.185, -13.908], [-9.14, -12.175, -13.864], [-10.531, -9.793, -13.918], [-2.223, -4.803, -13.947], [-11.91, -12.147, -13.84], [-0.845, -2.283, -13.734], [-6.372, -7.196, -13.809], [-6.265, -5.278, -12.066], [-4.937, -8.23, -12.009], [-7.83, -8.109, -12.009], [-2.361, -3.337, -11.979], [-0.936, -0.415, -11.977], [-10.566, -11.33, -11.948], [-7.484, -11.079, -11.456], [-4.904, -1.547, -11.516], [-7.562, -2.854, -11.436], [-2.078, -5.693, -10.241], [-10.548, -8.11, -11.616], [-6.158, -6.676, -9.827], [-4.605, -10.379, -8.641], [-4.023, -6.24, -8.442], [-8.109, -10.428, -8.756], [-8.367, -6.223, -8.529], [-7.922, -2.142, -8.708], [-4.454, -1.97, -8.755], [-2.009, -1.842, -9.618], [-10.561, -10.024, -9.522], [-8.287, -8.346, -7.276], [-8.268, -4.132, -7.237], [-4.162, -8.418, -7.191], [-4.21, -4.091, -7.281], [-4.161, 0.038, -7.299], [0.048, 0.077, -7.314], [-10.359, -8.351, -5.911], [-2.09, -4.119, -5.95], [-6.249, -8.302, -5.882], [-6.226, -4.139, -5.876], [-10.373, -12.455, -5.918], [-6.217, -12.504, -5.95], [-10.389, -10.389, -4.298], [-2.078, -6.233, -4.298], [-6.233, -10.389, -4.298], [-6.233, -6.233, -4.298], [-6.233, -2.078, -4.298], [-2.078, -2.078, -4.298], [-8.311, -10.389, -2.695], [-8.311, -6.233, -2.695], [-4.156, -10.389, -2.695], [-4.156, -6.233, -2.695], [-4.156, -2.078, -2.695], [-8.311, -2.078, -2.695], [-8.311, -8.311, -1.348], [-8.311, -4.156, -1.348], [-4.156, -8.311, -1.348], [-4.156, -4.156, -1.348], [-4.156, 0.0, -1.348], [0.0, 0.0, -1.348], [-10.389, -8.311, 0.0], [-2.078, -4.156, 0.0], [-6.233, -8.311, 0.0], [-6.233, -4.156, 0.0], [-10.389, -12.467, 0.0], [-6.233, -12.467, 0.0], [-10.389, -10.389, 1.603], [-2.078, -6.233, 1.603], [-6.233, -10.389, 1.603], [-6.233, -6.233, 1.603], [-6.233, -2.078, 1.603], [-2.078, -2.078, 1.603], [-8.311, -10.389, 3.206], [-8.311, -6.233, 3.206], [-4.156, -10.389, 3.206], [-4.156, -6.233, 3.206], [-4.156, -2.078, 3.206], [-8.311, -2.078, 3.206], [-8.311, -8.311, 4.554], [-8.311, -4.156, 4.554], [-4.156, -8.311, 4.554], [-4.156, -4.156, 4.554], [-4.156, 0.0, 4.554], [0.0, 0.0, 4.554], [-10.347, -8.272, 5.904], [-2.081, -4.206, 5.952], [-6.284, -8.303, 5.882], [-6.226, -4.2, 5.955], [-10.334, -12.551, 5.936], [-6.275, -12.46, 5.867], [-6.705, -10.382, 7.44], [-10.066, -10.397, 7.413], [-2.132, -2.06, 7.452], [-6.428, -6.294, 7.566], [-6.067, -2.161, 7.604], [-10.168, -6.267, 7.624], [-4.23, -10.406, 8.242], [-4.173, -6.194, 8.966], [-8.304, -2.148, 9.007], [-4.018, -1.651, 9.242], [-8.264, -6.12, 9.413], [-4.285, -8.494, 9.605], [-4.259, -12.302, 9.621], [-8.425, -10.217, 9.59], [-8.445, -7.996, 11.04], [-8.473, -12.3, 11.055], [-3.243, -2.492, 11.386], [-4.312, -6.039, 11.398], [-8.389, -2.412, 11.423], [-5.822, -3.814, 11.435], [-5.911, -8.767, 11.432], [-11.026, -8.778, 11.437], [-1.673, -4.791, 11.45], [-5.817, -12.036, 11.508], [-11.059, -12.061, 11.514], [-4.343, -7.931, 13.263], [-0.174, -0.533, 13.275], [-3.046, -0.521, 13.274], [-5.776, -10.365, 13.298], [-11.236, -10.368, 13.298], [-1.62, -3.009, 13.33], [-7.162, -7.954, 13.381], [-5.774, -5.418, 13.409], [-8.533, -5.455, 13.415], [-9.858, -7.955, 13.406], [-5.699, -0.52, 13.402], [-8.508, -10.445, 13.432], [-7.1, -3.03, 13.44], [-4.445, -3.022, 13.457], [-2.983, -5.473, 13.458], [-4.358, -9.597, 15.424], [-8.497, -12.11, 15.457], [-7.124, -9.597, 15.465], [-5.742, -12.127, 15.446], [-9.909, -9.602, 15.467], [-8.544, -2.123, 15.473], [-11.294, -12.108, 15.458], [-2.97, -2.112, 15.473], [-5.743, -7.126, 15.474], [-2.98, -7.144, 15.485], [-8.508, -7.094, 15.498], [-1.58, -4.607, 15.505], [-4.378, -4.648, 15.517], [-7.144, -4.64, 15.519], [-5.759, -2.107, 15.516], [-7.126, -7.956, 17.623], [-9.901, -7.961, 17.626], [-8.516, -10.451, 17.612], [-4.363, -7.969, 17.614], [-11.293, -10.449, 17.599], [-5.746, -0.454, 17.619], [-5.739, -10.456, 17.59], [-0.208, -0.471, 17.608], [-7.146, -2.965, 17.631], [-2.971, -0.47, 17.61], [-1.596, -2.96, 17.63], [-8.521, -5.457, 17.649], [-4.357, -2.96, 17.624], [-2.972, -5.471, 17.632], [-5.751, -5.479, 17.638], [-7.129, -9.618, 19.744], [-9.905, -9.617, 19.747], [-8.516, -12.1, 19.75], [-4.364, -9.618, 19.746], [-11.292, -12.097, 19.751], [-5.749, -2.122, 19.75], [-5.746, -12.1, 19.749], [-8.522, -2.122, 19.758], [-7.132, -4.619, 19.764], [-2.979, -2.122, 19.757], [-1.596, -4.617, 19.764], [-8.517, -7.119, 19.757], [-4.363, -4.621, 19.756], [-2.98, -7.121, 19.752], [-5.745, -7.122, 19.758], [-7.131, -7.965, 21.882], [-9.906, -7.958, 21.88], [-8.516, -10.453, 21.889], [-4.36, -7.959, 21.883], [-11.289, -10.45, 21.891], [-5.748, -0.475, 21.887], [-5.747, -10.453, 21.889], [-0.208, -0.472, 21.891], [-7.13, -2.961, 21.887], [-2.978, -0.47, 21.891], [-1.594, -2.961, 21.894], [-8.518, -5.463, 21.892], [-4.365, -2.96, 21.888], [-2.979, -5.464, 21.89], [-5.743, -5.461, 21.894], [-7.132, -9.61, 24.019], [-9.9, -9.597, 24.013], [-8.523, -12.118, 24.036], [-4.366, -9.598, 24.019], [-11.288, -12.116, 24.027], [-5.749, -2.124, 24.031], [-5.752, -12.112, 24.032], [-8.513, -2.128, 24.021], [-7.13, -4.608, 24.016], [-2.988, -2.117, 24.023], [-1.599, -4.617, 24.014], [-8.523, -7.134, 24.009], [-4.356, -4.602, 24.018], [-2.979, -7.118, 24.024], [-5.745, -7.129, 24.013]]}, "structure_relaxed_in_r2scan": {"lattice_angstrom": [[-8.311, 0.0, 0.0], [-4.156, -12.467, 0.0], [3.401, -0.019, 42.133]], "species": ["Os", "Os", "Os", "Os", "Os", "Os", "Os", "Os", "Os", "Os", "Os", "Os", "Os", "Os", "Os", "Os", "Os", "Os", "Os", "Os", "Os", "Os", "Os", "Os", "Os", "Os", "Os", "Os", "Os", "Os", "As", "As", "As", "As", "As", "As", "In", "In", "In", "In", "In", "In", "As", "As", "As", "As", "As", "As", "In", "In", "Al", "Al", "Al", "Al", "Al", "Al", "As", "As", "As", "As", "As", "As", "In", "In", "In", "In", "In", "In", "As", "As", "As", "As", "As", "As", "Al", "Al", "Al", "Al", "Al", "Al", "As", "As", "As", "As", "As", "As", "In", "In", "In", "In", "In", "In", "As", "As", "As", "As", "As", "As", "Al", "Al", "Al", "Al", "Al", "Al", "As", "As", "As", "As", "As", "As", "In", "In", "In", "In", "In", "In", "As", "As", "As", "As", "As", "Al", "Al", "As", "Al", "Al", "Al", "Al", "Al", "As", "As", "As", "As", "As", "As", "Os", "Os", "Os", "Os", "Os", "Os", "Os", "Os", "Os", "Os", "Os", "Os", "Os", "Os", "Os", "Os", "Os", "Os", "Os", "Os", "Os", "Os", "Os", "Os", "Os", "Os", "Os", "Os", "Os", "Os", "Os", "Os", "Os", "Os", "Os", "Os", "Os", "Os", "Os", "Os", "Os", "Os", "Os", "Os", "Os", "Os", "Os", "Os", "Os", "Os", "Os", "Os", "Os", "Os", "Os", "Os", "Os", "Os", "Os", "Os", "Os", "Os", "Os", "Os", "Os", "Os", "Os", "Os", "Os", "Os", "Os", "Os", "Os", "Os", "Os", "Os", "Os", "Os", "Os", "Os", "Os", "Os", "Os", "Os", "Os", "Os", "Os", "Os", "Os", "Os"], "cartesian_positions_angstrom": [[-6.382, -10.436, -16.058], [-3.624, -5.474, -16.064], [-4.999, -2.941, -16.063], [-3.607, -0.479, -16.039], [-9.13, -5.451, -16.047], [-0.859, -0.477, -16.029], [-2.222, -2.945, -16.038], [-3.619, -10.435, -16.042], [-9.154, -10.444, -16.034], [-7.763, -7.935, -16.04], [-10.538, -7.956, -16.053], [-6.383, -5.437, -16.043], [-6.382, -0.469, -16.011], [-7.783, -2.934, -16.001], [-5.005, -7.946, -16.034], [-4.976, -4.574, -14.026], [-4.996, -9.595, -13.998], [-7.764, -9.601, -13.968], [-3.648, -2.133, -13.97], [-6.404, -12.037, -13.957], [-6.352, -2.128, -13.957], [-7.778, -4.581, -13.961], [-9.178, -7.074, -13.984], [-3.588, -7.092, -13.993], [-9.145, -12.053, -13.933], [-10.54, -9.642, -13.965], [-2.236, -4.636, -14.02], [-11.906, -12.011, -13.918], [-0.846, -2.103, -13.825], [-6.372, -7.067, -13.801], [-6.239, -5.193, -12.063], [-4.924, -8.159, -12.047], [-7.856, -7.996, -12.047], [-2.372, -3.182, -12.112], [-0.882, -0.279, -12.021], [-10.575, -11.222, -12.019], [-7.455, -10.956, -11.566], [-4.917, -1.556, -11.585], [-7.653, -2.761, -11.52], [-2.066, -5.688, -9.695], [-10.563, -7.664, -11.637], [-6.118, -6.704, -9.867], [-4.596, -10.371, -8.69], [-4.137, -6.357, -8.25], [-8.129, -10.451, -8.856], [-8.219, -6.332, -8.379], [-8.019, -2.158, -8.766], [-4.528, -2.055, -8.788], [-2.127, -2.832, -9.436], [-10.578, -9.862, -9.644], [-8.234, -8.451, -7.235], [-8.225, -4.151, -7.241], [-4.177, -8.525, -7.119], [-4.259, -4.136, -7.246], [-4.163, -0.02, -7.374], [0.023, 0.056, -7.375], [-10.338, -8.364, -5.899], [-2.085, -4.13, -5.952], [-6.239, -8.343, -5.82], [-6.24, -4.137, -5.824], [-10.382, -12.462, -5.952], [-6.231, -12.499, -5.974], [-10.389, -10.389, -4.298], [-2.078, -6.233, -4.298], [-6.233, -10.389, -4.298], [-6.233, -6.233, -4.298], [-6.233, -2.078, -4.298], [-2.078, -2.078, -4.298], [-8.311, -10.389, -2.695], [-8.311, -6.233, -2.695], [-4.156, -10.389, -2.695], [-4.156, -6.233, -2.695], [-4.156, -2.078, -2.695], [-8.311, -2.078, -2.695], [-8.311, -8.311, -1.348], [-8.311, -4.156, -1.348], [-4.156, -8.311, -1.348], [-4.156, -4.156, -1.348], [-4.156, 0.0, -1.348], [0.0, 0.0, -1.348], [-10.389, -8.311, 0.0], [-2.078, -4.156, 0.0], [-6.233, -8.311, 0.0], [-6.233, -4.156, 0.0], [-10.389, -12.467, 0.0], [-6.233, -12.467, 0.0], [-10.389, -10.389, 1.603], [-2.078, -6.233, 1.603], [-6.233, -10.389, 1.603], [-6.233, -6.233, 1.603], [-6.233, -2.078, 1.603], [-2.078, -2.078, 1.603], [-8.311, -10.389, 3.206], [-8.311, -6.233, 3.206], [-4.156, -10.389, 3.206], [-4.156, -6.233, 3.206], [-4.156, -2.078, 3.206], [-8.311, -2.078, 3.206], [-8.311, -8.311, 4.554], [-8.311, -4.156, 4.554], [-4.156, -8.311, 4.554], [-4.156, -4.156, 4.554], [-4.156, 0.0, 4.554], [0.0, 0.0, 4.554], [-10.352, -8.242, 5.9], [-2.082, -4.195, 5.955], [-6.271, -8.292, 5.858], [-6.222, -4.176, 5.96], [-10.338, -12.556, 5.938], [-6.271, -12.474, 5.867], [-6.72, -10.371, 7.41], [-10.062, -10.379, 7.395], [-2.152, -2.061, 7.49], [-6.416, -6.294, 7.549], [-6.034, -2.147, 7.653], [-10.15, -6.25, 7.645], [-4.238, -10.393, 8.219], [-4.166, -6.186, 8.982], [-8.306, -2.11, 9.026], [-4.012, -1.514, 9.269], [-8.231, -6.06, 9.389], [-4.286, -8.489, 9.589], [-4.286, -12.263, 9.632], [-8.423, -10.148, 9.537], [-8.447, -7.95, 11.031], [-8.48, -12.062, 11.185], [-3.287, -2.435, 11.397], [-4.338, -6.024, 11.419], [-8.392, -2.416, 11.439], [-5.844, -3.802, 11.455], [-5.91, -8.754, 11.463], [-11.046, -8.771, 11.476], [-1.682, -4.774, 11.443], [-5.809, -12.041, 11.567], [-11.064, -12.067, 11.538], [-4.362, -7.951, 13.283], [-0.165, -0.546, 13.28], [-3.067, -0.549, 13.299], [-5.781, -10.345, 13.32], [-11.238, -10.36, 13.319], [-1.632, -3.027, 13.348], [-7.18, -7.976, 13.412], [-5.784, -5.419, 13.444], [-8.572, -5.447, 13.418], [-9.843, -7.977, 13.434], [-5.713, -0.523, 13.442], [-8.52, -10.454, 13.41], [-7.1, -3.049, 13.472], [-4.457, -3.027, 13.487], [-2.987, -5.48, 13.468], [-4.361, -9.605, 15.437], [-8.498, -12.096, 15.456], [-7.142, -9.622, 15.486], [-5.742, -12.121, 15.46], [-9.9, -9.624, 15.492], [-8.546, -2.122, 15.486], [-11.303, -12.099, 15.464], [-2.973, -2.123, 15.484], [-5.75, -7.121, 15.497], [-2.979, -7.138, 15.504], [-8.516, -7.078, 15.509], [-1.586, -4.614, 15.516], [-4.376, -4.656, 15.526], [-7.164, -4.649, 15.531], [-5.765, -2.113, 15.536], [-7.134, -7.967, 17.594], [-9.9, -7.973, 17.598], [-8.52, -10.456, 17.616], [-4.368, -7.973, 17.58], [-11.296, -10.462, 17.599], [-5.754, -0.453, 17.582], [-5.748, -10.466, 17.59], [-0.211, -0.469, 17.583], [-7.15, -2.977, 17.605], [-2.972, -0.473, 17.583], [-1.603, -2.964, 17.616], [-8.532, -5.469, 17.626], [-4.361, -2.969, 17.602], [-2.974, -5.478, 17.608], [-5.759, -5.486, 17.615], [-7.132, -9.604, 19.723], [-9.911, -9.605, 19.729], [-8.518, -12.109, 19.722], [-4.366, -9.604, 19.724], [-11.288, -12.098, 19.728], [-5.751, -2.116, 19.73], [-5.755, -12.099, 19.73], [-8.518, -2.114, 19.728], [-7.136, -4.619, 19.737], [-2.985, -2.111, 19.724], [-1.598, -4.622, 19.74], [-8.519, -7.116, 19.738], [-4.368, -4.614, 19.724], [-2.98, -7.123, 19.748], [-5.749, -7.119, 19.738], [-7.136, -7.972, 21.85], [-9.908, -7.964, 21.845], [-8.526, -10.472, 21.854], [-4.37, -7.971, 21.844], [-11.299, -10.471, 21.859], [-5.757, -0.484, 21.845], [-5.752, -10.47, 21.847], [-0.214, -0.479, 21.845], [-7.14, -2.98, 21.842], [-2.983, -0.477, 21.849], [-1.601, -2.979, 21.848], [-8.527, -5.473, 21.861], [-4.369, -2.976, 21.852], [-2.987, -5.476, 21.847], [-5.756, -5.476, 21.863], [-7.138, -9.616, 23.973], [-9.91, -9.605, 23.96], [-8.524, -12.114, 23.999], [-4.373, -9.608, 23.981], [-11.292, -12.116, 23.985], [-5.75, -2.129, 23.989], [-5.757, -12.108, 24.009], [-8.522, -2.132, 23.974], [-7.136, -4.612, 23.993], [-2.994, -2.121, 23.974], [-1.604, -4.623, 23.971], [-8.528, -7.136, 23.97], [-4.367, -4.604, 23.973], [-2.979, -7.119, 23.996], [-5.752, -7.126, 23.981]]}}], "notes_on_the_results": {"notes": ["the search could add or remove atoms at the chemical potentials given, as if from a reservoir, and the interface energy includes what that gained; had the two crystals been their only source, with pure elements left over or the alloy's proportions shifted, the same cells would give 2.00 J/m², or less if those elements reacted in turn", "along (001) this ordered alloy is a stack of pure planes, and the search tried only three of each face's four endings, so which parent compound's layer meets the contact, and a surplus of up to a plane, may come from that limit or from only a slight preference"]}, "run_times": ["structure search with the learned potential PET-MAD, 4 runs (140 to 235 atoms): 603 to 1,158 s each on 16 vCPUs (AMD EPYC, Intel Xeon).", "r²SCAN relaxation in our DFT code (140 atoms): 375 s on 16 vCPUs (Intel Xeon).", "r²SCAN single point in our DFT code (140 atoms): 1,841 s on 16 vCPUs (Intel Xeon).", "r²SCAN relaxation in our DFT code (225 atoms): 689 s on 60 vCPUs (Intel Xeon).", "r²SCAN single point in our DFT code (225 atoms): 308 s on 60 vCPUs (Intel Xeon)."]}